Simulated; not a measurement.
{"formula": "NbSi2", "space_group": "P6_222", "property": "vacancy", "of": {"defect": "Nb vacancy", "charge": 0}, "method": {"name": "r²SCAN supercell, relaxed in a fixed cell", "program": "dft", "known_error": "In 25 pure metals the vacancy's energy was 0.3 eV from the measured one on average and up to 1.1 eV off; no alloy or metallic compound was checked, and of magnetic compounds only two oxides, whose O vacancies were 0.3 and 0.9 eV too high."}, "notes": ["It is in a supercell of 72 atoms that repeats every 9.6 Å.", "In the compound the chemical potential of Nb is at most its element's, and wherever it is lower, the vacancy costs less by as much."], "values": {"formation_energy_with_its_atom_put_in_its_element_eV": 4.07, "the_same_with_no_atom_moved_eV": 4.51, "element_as": "bcc Nb (space group Im-3m)", "change_of_net_moment_muB": 0.0}, "structure": {"cell": {"a": 4.796, "c": 6.579}, "sites": [["Nb", "3c", 0.5, 0, 0], ["Si", "6i", 0.1584, 0.3168, 0]], "relaxed_in": "r²SCAN", "starting_structure": "a measured one from the Crystallography Open Database"}, "ground_state": {"method": "r²SCAN", "program": "dft", "energy_above_hull_meV_per_atom": 0, "magnetic_order": "none"}, "notes_on_the_results": {"notes": ["Relaxing moves the nearest atoms: 10 Si by 0.02 to 0.14 Å inwards.", "A learned potential (PET-OMat) gave DFT its first guess, and found no other low minimum by pushing the atoms around this vacancy."]}, "run_times": {"this_property": ["The learned potential PET-OMat, relaxations of a supercell with a vacancy (71 atoms, 1 defect position): 26 s on 16 vCPUs (Intel Xeon).", "r²SCAN relaxation in a fixed cell, 2 runs (18 k-points, 4 steps): 1.8 min (71 atoms) and 4.2 min (72 atoms) on 16 vCPUs (AMD EPYC).", "r²SCAN single point, 4 runs (71 atoms): from 48 s (18 k-points) to 1.9 min (180 k-points) on 16 vCPUs (AMD EPYC), summing to 6.3 min.", "r²SCAN single point, 2 runs (9 atoms): 3 s (144 k-points) and 14 s (1,440 k-points) on 4 vCPUs (AMD EPYC).", "Together these used 3.4 vCPU-hours.", "Its runs, timed or not, include those on the perfect crystal, but not any shared ones behind its element's energy."]}}